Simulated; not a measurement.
{"formula": "MgAg4Au2", "space_group": "P1", "property": "Mössbauer parameters", "of": {"nucleus": "197Au"}, "method": {"name": "r²SCAN", "program": "dft", "known_error": "Those of linear gold(I) were 11 to 38% too small, and those of square-planar gold(III) up to 1.9 mm/s off, most of all where the measured one is near zero."}, "notes": ["Spin–orbit coupling is left out, which can move the gradients at and beside Au. In our tests it moved some heavy elements' by next to nothing, and Bi's in Bi₂Se₃ by over half."], "caution": "Some of these results are doubtful; see the notes after them.", "structure": {"cell": {"a": 5.813, "b": 6.49, "c": 7.695, "alpha": 104.69, "beta": 112.15, "gamma": 102.88}, "sites": [["Mg", "1a", 0, 0, 0], ["Mg", "1a", 0.215, 0.7235, 0.5743], ["Ag", "1a", 0.1374, 0.1519, 0.7098], ["Ag", "1a", 0.2747, 0.2905, 0.4221], ["Ag", "1a", 0.501, 0.0134, 0.999], ["Ag", "1a", 0.6406, 0.1553, 0.7122], ["Ag", "1a", 0.7106, 0.7238, 0.5685], ["Ag", "1a", 0.777, 0.2944, 0.4241], ["Ag", "1a", 0.8455, 0.8649, 0.2864], ["Ag", "1a", 0.9169, 0.4351, 0.139], ["Au", "1a", 0.0684, 0.5893, 0.8509], ["Au", "1a", 0.345, 0.8612, 0.2892], ["Au", "1a", 0.4103, 0.4275, 0.1344], ["Au", "1a", 0.5664, 0.588, 0.8515]], "relaxed_in": "r²SCAN", "starting_structure": "a calculated one from the Alexandria database"}, "values": {"sites": {"Au1": {"isomer_shift_mm_per_s": null, "quadrupole_splitting_mm_per_s": -0.85, "Vzz_1e21_V_per_m2": -7.81, "asymmetry": 0.37, "Vzz_axis": "at 73° to its shortest bond (to Mg)"}, "Au2": {"isomer_shift_mm_per_s": null, "quadrupole_splitting_mm_per_s": 0.68, "Vzz_1e21_V_per_m2": 6.18, "asymmetry": 0.43, "Vzz_axis": "at 13° to its shortest bond (to Mg)"}, "Au3": {"isomer_shift_mm_per_s": null, "quadrupole_splitting_mm_per_s": 0.61, "Vzz_1e21_V_per_m2": 5.62, "asymmetry": 0.38, "Vzz_axis": "along its bonds to Ag and Mg"}, "Au4": {"isomer_shift_mm_per_s": null, "quadrupole_splitting_mm_per_s": -0.8, "Vzz_1e21_V_per_m2": -7.43, "asymmetry": 0.34, "Vzz_axis": "at 76° to its shortest bond (to Mg)"}}}, "ground_state": {"method": "r²SCAN", "program": "dft", "energy_above_hull_meV_per_atom": 45, "magnetic_order": "none"}, "notes_on_the_results": {"notes": ["The parameters are for atoms at rest. Velocities are for the γ ray of 77.3 keV. The splitting has the sign of eQVzz, for the ground level's tabulated quadrupole moment Q of +547 mb (Stone, IAEA, INDC(NDS)-0833, 2021). A site's number counts its element's sites in the structure's order.", "At Au1 the isomer shift comes out as +1.56 mm/s.", "At Au1, a coarser mesh of k-points changes the quadrupole splitting by 0.06 mm/s.", "At Au2 the isomer shift comes out as +1.94 mm/s.", "At Au2, a coarser mesh of k-points changes the quadrupole splitting by 0.06 mm/s.", "At Au3 the isomer shift comes out as +1.27 mm/s.", "At Au3, a coarser mesh of k-points changes the quadrupole splitting by 0.04 mm/s.", "At Au4 the isomer shift comes out as +1.76 mm/s.", "By Löwdin's projections in the DFT code, Au1's d orbitals hold 9.80 electrons, and dxy + dx²−y² − (dxz + dyz)/2 − dz² is +0.01, with z along the axis of Vzz; Au2's d orbitals hold 9.81 electrons, and dxy + dx²−y² − (dxz + dyz)/2 − dz² is 0.00, with z along the axis of Vzz; Au4's d orbitals hold 9.80 electrons, and dxy + dx²−y² − (dxz + dyz)/2 − dz² is +0.01, with z along the axis of Vzz. These counts move charge from anions to cations, so they compare only between sites with like neighbours, and to about 0.03 electron. A positive imbalance makes Vzz more positive, but uneven p orbitals, which aren't counted, often outweigh it.", "The isomer shift is against a source in Pt, from the density at the nucleus by a straight line that is fitted to the measured shifts of 12 sites. It misses those by nearly a fifth of their range, so the shift isn't given as a value."]}, "run_times": {"this_property": ["r²SCAN single point with electric field gradients (14 atoms, 880 k-points): 5.9 min on 16 vCPUs (Intel Xeon).", "r²SCAN single point with electric field gradients on a coarser k-mesh as a check (14 atoms, 420 k-points): 1.8 min on 16 vCPUs (Intel Xeon).", "r²SCAN single point (14 atoms, 420 k-points): 2.6 min on 16 vCPUs (Intel Xeon).", "Together these used 2.8 vCPU-hours."]}}